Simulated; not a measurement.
{"formula": "Mg2PdO4", "space_group": "Imma", "property": "band gap", "method": {"name": "HSE06, without phonons or spin–orbit coupling, but for the values that name the coupling", "program": "dft", "known_error": "We have no test on such crystals, and in our tests on nine compounds of Pd, Pt or Ir without moments, none an oxide, fluoride or chloride, HSE06 missed the measured gap by 0.3 eV on average, either way."}, "notes": ["HSE06's band edges were sought on its k-mesh, at points where the ground state's bands lie at or near their edges, and where its own levels pointed to a narrower gap. So a place that symmetry doesn't fix is usually taken from those bands, and is only rough.", "Coordinates of k are in the reciprocal axes of the conventional cell."], "structure": {"cell": {"a": 5.928, "b": 6.043, "c": 8.519}, "sites": [["Mg", "4c", 0.25, 0.25, 0.25], ["Mg", "4e", 0, 0.25, 0.6425], ["Pd", "4a", 0, 0, 0], ["O", "8h", 0, 0.0194, 0.2355], ["O", "8i", 0.2265, 0.25, 0.0029]], "relaxed_in": "r²SCAN", "starting_structure": "a calculated one, made by putting other elements into a structure from the Materials Project or the Crystallography Open Database and relaxing it with the learned potential PET-OMat"}, "values": {"band_gap_eV": 2.46, "gap_type": "indirect", "valence_top_at": "zone-boundary point k = (0, 0, 1)", "conduction_bottom_at": "near k = (0.5, 0.43, 0)", "least_direct_gap_eV": 2.54, "least_direct_gap_at": "zone-boundary point k = (0, 0, 1)", "band_gap_with_spin_orbit_eV": 2.47}, "ground_state": {"method": "r²SCAN", "program": "dft", "energy_above_hull_meV_per_atom": 17, "band_gap_eV": 1.06, "magnetic_order": "none"}, "notes_on_the_results": {"notes": ["The gap with spin–orbit coupling is HSE06's, plus the 0.01 eV that the coupling adds to the gap in r²SCAN on this structure.", "The remaining notes are on the crystal's structure and ground state.", "The crystal lies 17 meV per atom above another structure of this formula, one built by analogy with a form of Ni₂PdO₄, in space group Cmmm."]}, "run_times": {"this_property": ["HSE06 single point with band energies (14 atoms, 5×5×5 k-mesh, bands at 6 k-points): 21 s on 16 vCPUs (AMD EPYC).", "r²SCAN+SOC single point with band energies (14 atoms, 4×4×4 k-mesh, with a search for the band edges over many further k-points): 12 s on 16 vCPUs (AMD EPYC).", "Together these used 8.8 vCPU-minutes.", "Of these, the runs added for a study of the band edges with spin–orbit coupling (methods run: r²SCAN+SOC) used 3.2 vCPU-minutes.", "A calculation may also rest on runs that weren't added for it."]}}